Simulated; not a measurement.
{"formula": "Ba2CaRuO6", "space_group": "Fm-3m", "property": "magnetic ground state among collinear orders", "method": {"name": "r²SCAN", "program": "dft", "known_error": "On oxides and halides that come out as metals without a U in our tests, it told rightly whether a magnet has a net moment or is an antiferromagnet in 25 of 44, and gave moments to 32 of 38 that have no magnetic order. Its competing phases and elements may have used one too. Put on one zero, their energies agreed within 0.13 meV per atom in nine of ten, but about one magnetic run in fifty ended in another state."}, "notes": ["The moments are spins alone, and a site's is that within a sphere whose radius is about 0.4 of its atom's shortest bond. That holds only a third to three quarters of a 4d or 5d ion's spin.", "The polarisation is averaged over about 0.1 eV.", "Without a U, r²SCAN can turn an insulating oxide or halide with moments into a metal.", "r²SCAN can give a metal moments that are too large, or that the real one lacks, and can choose the wrong order."], "caution": "Some of these results are doubtful; see the notes after them.", "values": {"magnetic_order": "ferromagnetic", "kind_of_order_is_decided_in_this_method": true, "net_moment_μB_per_formula_unit": 2.0, "magnetisation_T": 0.16, "site_moments_μB": {"Ru": 1.07, "O": 0.07}, "spin_polarisation_at_fermi_level_percent": 100, "whole_band_gap_of_the_insulating_spin_eV": 1.18, "list_of_orders": [{"order": "parallel spins", "energy_meV_per_magnetic_atom": 0}, {"order": "spins opposed in half of the Ru–Ru pairs at 5.90 Å", "energy_meV_per_magnetic_atom": 9.8}, {"order": "spins opposed in 1/3 of the Ru–Ru pairs at 5.90 Å", "energy_meV_per_magnetic_atom": 14.3}, {"order": "spins opposed in 2/3 of the Ru–Ru pairs at 5.90 Å", "energy_meV_per_magnetic_atom": 25}]}, "structure": {"cell": {"a": 8.343}, "sites": [["Ba", "8c", 0.25, 0.25, 0.25], ["Ca", "4a", 0, 0, 0], ["Ru", "4b", 0.5, 0.5, 0.5], ["O", "24e", 0.2707, 0, 0]], "relaxed_in": "r²SCAN", "starting_structure": "a calculated one from the Open Quantum Materials Database"}, "ground_state": {"method": "r²SCAN", "program": "dft", "energy_above_hull_meV_per_atom": 0}, "notes_on_the_results": {"notes": ["By their coarse meshes of k-points, the list's energies can be several meV off.", "This is the lowest state found from nine collinear starts. The list's distances and energies, per Ru, are from rougher runs with fewer k-points, on the structure relaxed from parallel spins. With the two compared states relaxed and with the full k-points, the best other state lies 8.3 meV per Ru higher. The list leaves out the state without moments, which lies at +374.", "The Ru ions lie on a symmetry axis and, by a rough count from the net moment, may have their d level partly filled. Uniform strains that split it led to no clearly lower state, but no run started from a Jahn–Teller distortion that alternates from ion to ion. So r²SCAN could have missed a gap that needs such a distortion, or an order of the orbitals or charges.", "It is a half-metal, with its gap in the minority spin.", "The ground state leaves out spin–orbit coupling, which is strong on Ru, and can change or remove the moments, and with them the order and any gap."]}}